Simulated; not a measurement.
{"formula": "Ti5RhPd4", "space_group": "P4/mmm", "property": "plasma frequency and Fermi velocity", "method": {"name": "r²SCAN", "program": "The DFT code and BoltzTraP2 26.3.1", "known_error": "In our tests on 28 metals, its plasma frequencies missed the measured ones by 13% in the median and were mostly too high, most of all in the magnets Fe and FeSn, at 1.7 and 2.6 times the measured."}, "notes": ["BoltzTraP2 interpolated the bands from 1332 irreducible k-points. The sums over the Fermi surface are at 300 K, without spin–orbit coupling. The plasma frequency is Drude's, unscreened. All electrons are taken to have one mean free path λ, which isn't calculated. Correlations that make electrons heavier are left out.", "These are the figures of the magnetic order that is given, and can change much with that order.", "The remaining notes are on the crystal's structure and ground state.", "r²SCAN can give a metal moments that are too large, or that the real one lacks, and can choose the wrong order."], "caution": "The crystal's structure or ground state is in some doubt; see the notes after the results.", "values": {"plasma_frequency_eV": 4.09, "rms_fermi_velocity_1e5_m_per_s": 3.3, "resistivity_times_mean_free_path_1e-16_ohm_m2": 10.3, "lowest_plasma_frequency_eV": 3.64, "highest_plasma_frequency_eV": 4.29, "resistivity_times_mean_free_path_along_best_axis_1e-16_ohm_m2": 9.23, "resistivity_times_mean_free_path_along_worst_axis_1e-16_ohm_m2": 13.3}, "structure": {"cell": {"a": 2.853, "c": 18.827}, "sites": [["Ti", "1a", 0, 0, 0], ["Ti", "2g", 0, 0, 0.2026], ["Ti", "2g", 0, 0, 0.4066], ["Rh", "1d", 0.5, 0.5, 0.5], ["Pd", "2h", 0.5, 0.5, 0.1017], ["Pd", "2h", 0.5, 0.5, 0.3044]], "relaxed_in": "r²SCAN", "starting_structure": "a calculated one from the Alexandria database"}, "ground_state": {"method": "r²SCAN", "program": "dft", "energy_above_hull_meV_per_atom": 28, "magnetic_order": "antiferromagnetic", "kind_of_order_is_decided_in_this_method": false}, "notes_on_the_results": {"notes": ["The plasma frequency is 4.29 eV in the ab plane and 3.64 along c, with a root mean square of 4.09. On their own k-mesh, these sums have 0.90 states per eV and atom at the Fermi level.", "The resistivity times λ is 9.23 × 10⁻¹⁶ Ω m² in the ab plane and 13.3 along c, with a harmonic mean of 10.3.", "The remaining notes are on the crystal's structure and ground state.", "The magnetic order is undecided, since the lowest states are too close to rank with confidence."]}, "run_times": {"this_property": ["r²SCAN single point with band energies, 19 runs (20 atoms, 288 k-points, spin-polarised): from 48 s (bands at 160 k-points) to 99 s (bands at 267 k-points) on 16 vCPUs, summing to 25 min.", "BoltzTraP2, band interpolation and Boltzmann transport, 5 runs (20 atoms, 48 bands): from 6 s (45 irreducible k-points) to 24 s (1,332 irreducible k-points) on 4 vCPUs (Intel Xeon), summing to 55 s.", "Together these used 6.7 vCPU-hours."]}}